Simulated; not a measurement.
{"formula": "Ge2TeSe", "space_group": "Pmc2_1", "property": "refractive index and optical absorption", "method": {"name": "r²SCAN+rVV10 by independent particles, moved to HSE06's gap, without excitons, local fields, phonons or spin–orbit coupling", "program": "dft", "known_error": "In our tests on 54 crystals with direct gaps over 1.2 eV, it missed the refractive index measured below the gap by 3% on average, while Abbe numbers were about a quarter too high, and absorption near the edge was often only half the measured."}, "notes": ["If p, d or f levels of Te form a band edge, spin–orbit coupling mixes them, which can brighten a weak or forbidden transition, though not one that parity forbids, and can shrink the spread between polarisations.", "Coordinates of k are in the reciprocal axes of the conventional cell.", "The remaining notes are on the crystal's structure and ground state.", "The ground state's two gaps alone don't show whether spin–orbit coupling has inverted the bands."], "caution": "Some of these results are doubtful; see the notes after them.", "structure": {"cell": {"a": 4.072, "b": 4.213, "c": 11.829}, "sites": [["Ge", "2a", 0, 0.0604, 0], ["Ge", "2b", 0.5, 0.4622, 0.2355], ["Te", "2a", 0, 0.0589, 0.7636], ["Se", "2b", 0.5, 0.4644, 0.0196]], "relaxed_in": "r²SCAN+rVV10", "starting_structure": "a calculated one from the Alexandria database"}, "values": {"refractive_index_at_long_wavelengths": 5.83, "electronic_permittivity": 34.0, "refractive_index_at_589_nm": 5.17, "refractive_index_at_589_nm_by_polarisation": {"along a": 4.41, "along b": 4.48, "along c": 6.77}, "birefringence_at_long_wavelengths": 1.176, "birefringence_at_589_nm": 2.358, "abbe_number": null, "onset_of_direct_absorption_at_1_per_μm_eV": 0.65, "onset_above_band_gap_eV": 0.18, "onset_of_direct_absorption_at_10_per_μm_eV": 1.02, "direct_absorption_at_589_nm_per_μm": 93, "efficiency_of_an_ideal_solar_cell_0.5_μm_thick_by_direct_absorption_percent": 12.2}, "ground_state": {"method": "r²SCAN+rVV10", "program": "dft", "energy_above_hull_meV_per_atom": 66, "magnetic_order": "none"}, "notes_on_the_results": {"notes": ["Every transition is moved up by 0.19 eV, which makes the least direct gap 0.56 eV, as in HSE06. The band gap in HSE06 is 0.47 eV, and without phonons nothing is absorbed between the two.", "The transition across r²SCAN+rVV10's least direct gap, at a point near k = (0.5, 0, 0.12), is weak: its Kane energy 2|p|²/m is 0.27 eV, as a mean over polarisations (0.00 along a, 0.00 along b and 0.80 along c). The first transition at that point whose mean Kane energy is 1 eV or more lies 0.14 eV higher.", "Some polarisation reaches 1 per μm at 0.59 eV, and at 0.67 eV all of them do, a spread of 0.08 eV. By axis, it is first reached at 0.67 eV along a, 0.59 eV along b and 0.66 eV along c.", "Up to 8 eV, the mean ε₂, smoothed, has peaks of 51 at 1.8 eV and 5.5 at 6.4 eV.", "Light of 589 nm lies above the direct gap, so the index there is the real part of a complex one, which we haven't tested and which can change fast with the wavelength. The mean index doesn't rise from 656 nm to 486, where it is 5.40 and 3.09, so it has no Abbe number.", "Sunlight (AM1.5G) offers 66.8 mA/cm² above the band gap of 0.47 eV, of which a film 500 nm thick on a mirror, with no reflection at its front, absorbs 62.3 by direct transitions. With only the radiative loss of a perfect absorber with that gap, a film's efficiency would be 12.2%.", "Spin–orbit coupling, which is left out, narrows the least direct gap by 0.09 eV, and may move the onsets by as much.", "The onsets share the error of HSE06's gap. In our tests on 27 semiconductors to which it gave under 1 eV, HSE06 missed the measured gap by 0.2 eV on average.", "The remaining notes are on the crystal's structure and ground state.", "In r²SCAN+rVV10, a gap as narrow as this crystal's is often half the real one, or less."]}, "run_times": {"this_property": ["HSE06 single point with band energies (8 atoms, 96 k-points, bands at 9 k-points): 48 s on 16 vCPUs (AMD EPYC).", "r²SCAN+rVV10 single point with independent-particle optics, 2 runs (8 atoms, 144 k-points): 25 s (1 k-point for the optics, 11 empty bands) and 6.7 min (38 empty bands) on 4 vCPUs (Intel Xeon).", "Together these used 41 vCPU-minutes."]}}